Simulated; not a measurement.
{"series": "Protons in whole cells of amorphous InGaZnO₄", "what_changes": "the rate at which its melt was cooled, of whose effect the cells' later ageing undoes a part", "about": "These values are gathered from the members' own records, and the series may have further members that aren't given here. A pair of members is compared in the methods that have both. The methods disagree on it if two put it in opposite orders, each by more than any stated margin, and it's otherwise too close to tell if one is within that margin. Signs are counted likewise. A percentage is null where the mean size is within the margin. Agreement between methods doesn't show that they're right.", "quantities": [{"quantity": "the mean over cells of the level (+1/−1) between a cell's lowest forms, with H⁻ alone at −1, from the conduction edge, in eV", "methods_and_checks": ["Plane-wave PAW DFT, in periodic amorphous cells of about 72 metal atoms that a learned potential quenched and r²SCAN relaxed. r²SCAN found the structures, and the hybrids are single points there. DD-PBE0 has 1/ε∞ of exact exchange, and HISS is a double range-separated hybrid. \"HSE06, relaxed\" is no single point, but has each structure converged again in HSE06. The hybrids ran only at each cell's weightiest sites and saddles, of which there are mostly 10 to 25. The film wasn't annealed about the proton. At −1, H may be H⁻ on metal, or a hydroxyl beside two electrons that metals trap, which in In–Ga–Zn oxides is usually the lower. The methods share their cells, so they can agree on a difference that is only the cells' scatter, and the margin is only about one standard error of a difference. A formation energy has the Fermi level at the same method's conduction edge, with the atoms at rest, counts O from ½O₂ and H from ½H₂, and has Kumagai and Oba's correction for a charge's images, as the mean over the cell's converged structures at that charge. The level is the Fermi level at which the lowest forms that were found at the two charges tie, wherever they lie in the cell. It's counted from that edge, so one in the gap is negative. We found no measured thermodynamic level or formation energy of this defect in an amorphous film, so those and their trends with composition are unchecked. r²SCAN and HSE06 make H a shallow donor in crystalline ZnO, In₂O₃ and β-Ga₂O₃, as H or muonium is observed to be, while DD-PBE0 and HISS put its (+1/−1) level 0.3 eV under β-Ga₂O₃'s conduction edge. In dense amorphous InGaZnO₄ each method makes the lowest H⁺ stabler than the lowest H⁻ up to the conduction edge, in all eight cells, and in HSE06 no neutral atom was stable at any of 58 sites, as measured carriers and muons imply. A hydroxyl beside two trapped electrons, which was searched after that check, is stabler than the cell's lowest H⁺ at the edge in one of them in DD-PBE0 and HISS, and in none in r²SCAN or HSE06. With no bar set, H⁻'s filled level there (at the 50 or so sites where it stood out from the valence band) was on average 27% shallower in HSE06 than a measured state that grows with H but may be OH's, and 3 to 6% deeper in HISS and DD-PBE0. Five of hydrogen's harmonic wavenumbers in crystalline ZnO and In₂O₃ were 5.3% from measured ones in r²SCAN (root mean square, with the stretches' anharmonicity taken out), which just misses our bar of 5%. HSE06's gap of amorphous InGaZnO₄ is 21% under measured ones, and DD-PBE0's and HISS's are 8 to 9% over."], "members": [{"member": "cooled at 3 K/ps", "note": "8 cells have it, and the standard error is about 0.04.", "r²SCAN": 1.03, "HSE06": 0.86, "DD-PBE0": 0.46, "HISS": 0.5, "HSE06, relaxed": 0.83}, {"member": "cooled at 10 K/ps", "note": "8 cells have it, and the standard error is about 0.03.", "r²SCAN": 1.0, "HSE06": 0.84, "DD-PBE0": 0.44, "HISS": 0.48, "HSE06, relaxed": 0.81}, {"member": "cooled at 270 K/ps", "note": "8 cells have it, and the standard error is about 0.05.", "r²SCAN": 0.98, "HSE06": 0.83, "DD-PBE0": 0.42, "HISS": 0.51, "HSE06, relaxed": 0.79}], "agreement": {"margin": 0.06, "all methods": {"on_each_member's_sign": {"agree": 3, "disagree": 0}, "on_each_pair's_order": {"agree": 0, "disagree": 0, "too_close_to_tell": 3}}, "HSE06 against r²SCAN": {"on_each_member's_sign": {"agree": 3, "disagree": 0}, "on_each_pair's_order": {"agree": 0, "disagree": 0, "too_close_to_tell": 3}, "mean_difference": -0.16, "mean_absolute_difference_as_percent_of_the_mean_size": 15.9, "mean_absolute_difference_in_changes_between_members_as_percent_of_their_mean_size": null}, "DD-PBE0 against r²SCAN": {"on_each_member's_sign": {"agree": 3, "disagree": 0}, "on_each_pair's_order": {"agree": 0, "disagree": 0, "too_close_to_tell": 3}, "mean_difference": -0.563, "mean_absolute_difference_as_percent_of_the_mean_size": 56.1, "mean_absolute_difference_in_changes_between_members_as_percent_of_their_mean_size": null}, "HISS against r²SCAN": {"on_each_member's_sign": {"agree": 3, "disagree": 0}, "on_each_pair's_order": {"agree": 0, "disagree": 0, "too_close_to_tell": 3}, "mean_difference": -0.507, "mean_absolute_difference_as_percent_of_the_mean_size": 50.5, "mean_absolute_difference_in_changes_between_members_as_percent_of_their_mean_size": null}, "HSE06, relaxed against r²SCAN": {"on_each_member's_sign": {"agree": 3, "disagree": 0}, "on_each_pair's_order": {"agree": 0, "disagree": 0, "too_close_to_tell": 3}, "mean_difference": -0.193, "mean_absolute_difference_as_percent_of_the_mean_size": 19.3, "mean_absolute_difference_in_changes_between_members_as_percent_of_their_mean_size": null}}}, {"quantity": "the mean over cells of the level (+1/−1) between a cell's lowest forms, with the lower of H⁻ and a hydroxyl beside two trapped electrons, from the conduction edge, in eV", "methods_and_checks": ["Plane-wave PAW DFT, in periodic amorphous cells of about 72 metal atoms that a learned potential quenched and r²SCAN relaxed. r²SCAN found the structures, and the hybrids are single points there. DD-PBE0 has 1/ε∞ of exact exchange, and HISS is a double range-separated hybrid. \"HSE06, relaxed\" is no single point, but has each structure converged again in HSE06. The hybrids ran only at each cell's weightiest sites and saddles, of which there are mostly 10 to 25. The film wasn't annealed about the proton. At −1, H may be H⁻ on metal, or a hydroxyl beside two electrons that metals trap, which in In–Ga–Zn oxides is usually the lower. The methods share their cells, so they can agree on a difference that is only the cells' scatter, and the margin is only about one standard error of a difference. A formation energy has the Fermi level at the same method's conduction edge, with the atoms at rest, counts O from ½O₂ and H from ½H₂, and has Kumagai and Oba's correction for a charge's images, as the mean over the cell's converged structures at that charge. The level is the Fermi level at which the lowest forms that were found at the two charges tie, wherever they lie in the cell. It's counted from that edge, so one in the gap is negative. At −1, H was also searched throughout the cell as a hydroxyl beside two electrons that metals trap, mostly by drawing two metals together as the O between them made way. That search was at (¼, ¼, ¼), and passed over any form whose undoing left the glass itself lower. Each such form has its own correction for images. It had no hops, so how fast it arises is unknown. We found no measured thermodynamic level or formation energy of this defect in an amorphous film, so those and their trends with composition are unchecked. r²SCAN and HSE06 make H a shallow donor in crystalline ZnO, In₂O₃ and β-Ga₂O₃, as H or muonium is observed to be, while DD-PBE0 and HISS put its (+1/−1) level 0.3 eV under β-Ga₂O₃'s conduction edge. In dense amorphous InGaZnO₄ each method makes the lowest H⁺ stabler than the lowest H⁻ up to the conduction edge, in all eight cells, and in HSE06 no neutral atom was stable at any of 58 sites, as measured carriers and muons imply. A hydroxyl beside two trapped electrons, which was searched after that check, is stabler than the cell's lowest H⁺ at the edge in one of them in DD-PBE0 and HISS, and in none in r²SCAN or HSE06. With no bar set, H⁻'s filled level there (at the 50 or so sites where it stood out from the valence band) was on average 27% shallower in HSE06 than a measured state that grows with H but may be OH's, and 3 to 6% deeper in HISS and DD-PBE0. Five of hydrogen's harmonic wavenumbers in crystalline ZnO and In₂O₃ were 5.3% from measured ones in r²SCAN (root mean square, with the stretches' anharmonicity taken out), which just misses our bar of 5%. HSE06's gap of amorphous InGaZnO₄ is 21% under measured ones, and DD-PBE0's and HISS's are 8 to 9% over."], "members": [{"member": "cooled at 3 K/ps", "note": "8 cells have it, and the standard error is about 0.04. In 3 of those cells it rests on a trap that is shallow in r²SCAN, and half or more of such forms ionised in a larger cell.", "r²SCAN": 0.84, "HSE06": 0.66, "DD-PBE0": 0.27, "HISS": 0.36, "HSE06, relaxed": 0.62}, {"member": "cooled at 10 K/ps", "note": "8 cells have it, and the standard error is about 0.06. In 4 of those cells it rests on a trap that is shallow in r²SCAN, and half or more of such forms ionised in a larger cell.", "r²SCAN": 0.76, "HSE06": 0.56, "DD-PBE0": 0.17, "HISS": 0.27, "HSE06, relaxed": 0.53}, {"member": "cooled at 270 K/ps", "note": "8 cells have it, and the standard error is about 0.09. In 2 of those cells it rests on a trap that is shallow in r²SCAN, and half or more of such forms ionised in a larger cell.", "r²SCAN": 0.64, "HSE06": 0.44, "DD-PBE0": 0.04, "HISS": 0.15, "HSE06, relaxed": 0.4}], "agreement": {"margin": 0.12, "all methods": {"on_each_member's_sign": {"agree": 2, "disagree": 0, "too_close_to_tell": 1}, "on_each_pair's_order": {"agree": 1, "disagree": 0, "too_close_to_tell": 2}}, "HSE06 against r²SCAN": {"on_each_member's_sign": {"agree": 3, "disagree": 0}, "on_each_pair's_order": {"agree": 1, "disagree": 0, "too_close_to_tell": 2}, "mean_difference": -0.193, "mean_absolute_difference_as_percent_of_the_mean_size": 25.9, "mean_absolute_difference_in_changes_between_members_as_percent_of_their_mean_size": 10.0}, "DD-PBE0 against r²SCAN": {"on_each_member's_sign": {"agree": 2, "disagree": 0, "too_close_to_tell": 1}, "on_each_pair's_order": {"agree": 1, "disagree": 0, "too_close_to_tell": 2}, "mean_difference": -0.587, "mean_absolute_difference_as_percent_of_the_mean_size": 78.6, "mean_absolute_difference_in_changes_between_members_as_percent_of_their_mean_size": 15.0}, "HISS against r²SCAN": {"on_each_member's_sign": {"agree": 3, "disagree": 0}, "on_each_pair's_order": {"agree": 1, "disagree": 0, "too_close_to_tell": 2}, "mean_difference": -0.487, "mean_absolute_difference_as_percent_of_the_mean_size": 65.2, "mean_absolute_difference_in_changes_between_members_as_percent_of_their_mean_size": 5.0}, "HSE06, relaxed against r²SCAN": {"on_each_member's_sign": {"agree": 3, "disagree": 0}, "on_each_pair's_order": {"agree": 1, "disagree": 0, "too_close_to_tell": 2}, "mean_difference": -0.23, "mean_absolute_difference_as_percent_of_the_mean_size": 30.8, "mean_absolute_difference_in_changes_between_members_as_percent_of_their_mean_size": 10.0}}}, {"quantity": "the mean over cells of a cell's lowest formation energy at charge +1, with the Fermi level at the conduction edge, in eV", "methods_and_checks": ["Plane-wave PAW DFT, in periodic amorphous cells of about 72 metal atoms that a learned potential quenched and r²SCAN relaxed. r²SCAN found the structures, and the hybrids are single points there. DD-PBE0 has 1/ε∞ of exact exchange, and HISS is a double range-separated hybrid. \"HSE06, relaxed\" is no single point, but has each structure converged again in HSE06. The hybrids ran only at each cell's weightiest sites and saddles, of which there are mostly 10 to 25. The film wasn't annealed about the proton. At −1, H may be H⁻ on metal, or a hydroxyl beside two electrons that metals trap, which in In–Ga–Zn oxides is usually the lower. The methods share their cells, so they can agree on a difference that is only the cells' scatter, and the margin is only about one standard error of a difference. A formation energy has the Fermi level at the same method's conduction edge, with the atoms at rest, counts O from ½O₂ and H from ½H₂, and has Kumagai and Oba's correction for a charge's images, as the mean over the cell's converged structures at that charge. The level is the Fermi level at which the lowest forms that were found at the two charges tie, wherever they lie in the cell. It's counted from that edge, so one in the gap is negative. We found no measured thermodynamic level or formation energy of this defect in an amorphous film, so those and their trends with composition are unchecked. r²SCAN and HSE06 make H a shallow donor in crystalline ZnO, In₂O₃ and β-Ga₂O₃, as H or muonium is observed to be, while DD-PBE0 and HISS put its (+1/−1) level 0.3 eV under β-Ga₂O₃'s conduction edge. In dense amorphous InGaZnO₄ each method makes the lowest H⁺ stabler than the lowest H⁻ up to the conduction edge, in all eight cells, and in HSE06 no neutral atom was stable at any of 58 sites, as measured carriers and muons imply. A hydroxyl beside two trapped electrons, which was searched after that check, is stabler than the cell's lowest H⁺ at the edge in one of them in DD-PBE0 and HISS, and in none in r²SCAN or HSE06. With no bar set, H⁻'s filled level there (at the 50 or so sites where it stood out from the valence band) was on average 27% shallower in HSE06 than a measured state that grows with H but may be OH's, and 3 to 6% deeper in HISS and DD-PBE0. Five of hydrogen's harmonic wavenumbers in crystalline ZnO and In₂O₃ were 5.3% from measured ones in r²SCAN (root mean square, with the stretches' anharmonicity taken out), which just misses our bar of 5%. HSE06's gap of amorphous InGaZnO₄ is 21% under measured ones, and DD-PBE0's and HISS's are 8 to 9% over."], "members": [{"member": "cooled at 3 K/ps", "note": "8 cells have it, and the standard error is about 0.06.", "r²SCAN": -1.12, "HSE06": -0.95, "DD-PBE0": -0.56, "HISS": -0.66, "HSE06, relaxed": -0.92}, {"member": "cooled at 10 K/ps", "note": "8 cells have it, and the standard error is about 0.05.", "r²SCAN": -1.23, "HSE06": -1.07, "DD-PBE0": -0.68, "HISS": -0.78, "HSE06, relaxed": -1.03}, {"member": "cooled at 270 K/ps", "note": "8 cells have it, and the standard error is about 0.06.", "r²SCAN": -1.29, "HSE06": -1.12, "DD-PBE0": -0.74, "HISS": -0.88, "HSE06, relaxed": -1.1}], "agreement": {"margin": 0.08, "all methods": {"on_each_member's_sign": {"agree": 3, "disagree": 0}, "on_each_pair's_order": {"agree": 2, "disagree": 0, "too_close_to_tell": 1}}, "HSE06 against r²SCAN": {"on_each_member's_sign": {"agree": 3, "disagree": 0}, "on_each_pair's_order": {"agree": 2, "disagree": 0, "too_close_to_tell": 1}, "mean_difference": 0.167, "mean_absolute_difference_as_percent_of_the_mean_size": 13.7, "mean_absolute_difference_in_changes_between_members_as_percent_of_their_mean_size": 5.9}, "DD-PBE0 against r²SCAN": {"on_each_member's_sign": {"agree": 3, "disagree": 0}, "on_each_pair's_order": {"agree": 2, "disagree": 0, "too_close_to_tell": 1}, "mean_difference": 0.553, "mean_absolute_difference_as_percent_of_the_mean_size": 45.6, "mean_absolute_difference_in_changes_between_members_as_percent_of_their_mean_size": 5.9}, "HISS against r²SCAN": {"on_each_member's_sign": {"agree": 3, "disagree": 0}, "on_each_pair's_order": {"agree": 2, "disagree": 0, "too_close_to_tell": 1}, "mean_difference": 0.44, "mean_absolute_difference_as_percent_of_the_mean_size": 36.3, "mean_absolute_difference_in_changes_between_members_as_percent_of_their_mean_size": 29.4}, "HSE06, relaxed against r²SCAN": {"on_each_member's_sign": {"agree": 3, "disagree": 0}, "on_each_pair's_order": {"agree": 2, "disagree": 0, "too_close_to_tell": 1}, "mean_difference": 0.197, "mean_absolute_difference_as_percent_of_the_mean_size": 16.2, "mean_absolute_difference_in_changes_between_members_as_percent_of_their_mean_size": 5.9}}}, {"quantity": "the mean over cells of a cell's lowest formation energy at charge −1 as H⁻, with the Fermi level at the conduction edge, in eV", "methods_and_checks": ["Plane-wave PAW DFT, in periodic amorphous cells of about 72 metal atoms that a learned potential quenched and r²SCAN relaxed. r²SCAN found the structures, and the hybrids are single points there. DD-PBE0 has 1/ε∞ of exact exchange, and HISS is a double range-separated hybrid. \"HSE06, relaxed\" is no single point, but has each structure converged again in HSE06. The hybrids ran only at each cell's weightiest sites and saddles, of which there are mostly 10 to 25. The film wasn't annealed about the proton. At −1, H may be H⁻ on metal, or a hydroxyl beside two electrons that metals trap, which in In–Ga–Zn oxides is usually the lower. The methods share their cells, so they can agree on a difference that is only the cells' scatter, and the margin is only about one standard error of a difference. A formation energy has the Fermi level at the same method's conduction edge, with the atoms at rest, counts O from ½O₂ and H from ½H₂, and has Kumagai and Oba's correction for a charge's images, as the mean over the cell's converged structures at that charge. The level is the Fermi level at which the lowest forms that were found at the two charges tie, wherever they lie in the cell. It's counted from that edge, so one in the gap is negative. We found no measured thermodynamic level or formation energy of this defect in an amorphous film, so those and their trends with composition are unchecked. r²SCAN and HSE06 make H a shallow donor in crystalline ZnO, In₂O₃ and β-Ga₂O₃, as H or muonium is observed to be, while DD-PBE0 and HISS put its (+1/−1) level 0.3 eV under β-Ga₂O₃'s conduction edge. In dense amorphous InGaZnO₄ each method makes the lowest H⁺ stabler than the lowest H⁻ up to the conduction edge, in all eight cells, and in HSE06 no neutral atom was stable at any of 58 sites, as measured carriers and muons imply. A hydroxyl beside two trapped electrons, which was searched after that check, is stabler than the cell's lowest H⁺ at the edge in one of them in DD-PBE0 and HISS, and in none in r²SCAN or HSE06. With no bar set, H⁻'s filled level there (at the 50 or so sites where it stood out from the valence band) was on average 27% shallower in HSE06 than a measured state that grows with H but may be OH's, and 3 to 6% deeper in HISS and DD-PBE0. Five of hydrogen's harmonic wavenumbers in crystalline ZnO and In₂O₃ were 5.3% from measured ones in r²SCAN (root mean square, with the stretches' anharmonicity taken out), which just misses our bar of 5%. HSE06's gap of amorphous InGaZnO₄ is 21% under measured ones, and DD-PBE0's and HISS's are 8 to 9% over."], "members": [{"member": "cooled at 3 K/ps", "note": "8 cells have it, and the standard error is about 0.04.", "r²SCAN": 0.94, "HSE06": 0.77, "DD-PBE0": 0.36, "HISS": 0.33, "HSE06, relaxed": 0.74}, {"member": "cooled at 10 K/ps", "note": "8 cells have it, and the standard error is about 0.06.", "r²SCAN": 0.78, "HSE06": 0.61, "DD-PBE0": 0.19, "HISS": 0.18, "HSE06, relaxed": 0.58}, {"member": "cooled at 270 K/ps", "note": "8 cells have it, and the standard error is about 0.07.", "r²SCAN": 0.68, "HSE06": 0.53, "DD-PBE0": 0.1, "HISS": 0.13, "HSE06, relaxed": 0.49}], "agreement": {"margin": 0.1, "all methods": {"on_each_member's_sign": {"agree": 2, "disagree": 0, "too_close_to_tell": 1}, "on_each_pair's_order": {"agree": 2, "disagree": 0, "too_close_to_tell": 1}}, "HSE06 against r²SCAN": {"on_each_member's_sign": {"agree": 3, "disagree": 0}, "on_each_pair's_order": {"agree": 2, "disagree": 0, "too_close_to_tell": 1}, "mean_difference": -0.163, "mean_absolute_difference_as_percent_of_the_mean_size": 20.4, "mean_absolute_difference_in_changes_between_members_as_percent_of_their_mean_size": 7.7}, "DD-PBE0 against r²SCAN": {"on_each_member's_sign": {"agree": 2, "disagree": 0, "too_close_to_tell": 1}, "on_each_pair's_order": {"agree": 2, "disagree": 0, "too_close_to_tell": 1}, "mean_difference": -0.583, "mean_absolute_difference_as_percent_of_the_mean_size": 72.9, "mean_absolute_difference_in_changes_between_members_as_percent_of_their_mean_size": 3.8}, "HISS against r²SCAN": {"on_each_member's_sign": {"agree": 3, "disagree": 0}, "on_each_pair's_order": {"agree": 2, "disagree": 0, "too_close_to_tell": 1}, "mean_difference": -0.587, "mean_absolute_difference_as_percent_of_the_mean_size": 73.3, "mean_absolute_difference_in_changes_between_members_as_percent_of_their_mean_size": 23.1}, "HSE06, relaxed against r²SCAN": {"on_each_member's_sign": {"agree": 3, "disagree": 0}, "on_each_pair's_order": {"agree": 2, "disagree": 0, "too_close_to_tell": 1}, "mean_difference": -0.197, "mean_absolute_difference_as_percent_of_the_mean_size": 24.6, "mean_absolute_difference_in_changes_between_members_as_percent_of_their_mean_size": 3.8}}}, {"quantity": "the mean over cells of the long-range barrier at charge +1, in eV", "methods_and_checks": ["Plane-wave PAW DFT, in periodic amorphous cells of about 72 metal atoms that a learned potential quenched and r²SCAN relaxed. r²SCAN found the structures, and the hybrids are single points there. DD-PBE0 has 1/ε∞ of exact exchange, and HISS is a double range-separated hybrid. \"HSE06, relaxed\" is no single point, but has each structure converged again in HSE06. The hybrids ran only at each cell's weightiest sites and saddles, of which there are mostly 10 to 25. The film wasn't annealed about the proton. At −1, H may be H⁻ on metal, or a hydroxyl beside two electrons that metals trap, which in In–Ga–Zn oxides is usually the lower. The methods share their cells, so they can agree on a difference that is only the cells' scatter, and the margin is only about one standard error of a difference. D is the diffusivity of one defect of charge +1 on a cell's network of hops, and the barrier is that of the lowest way across it. D at the edge is for the Fermi level at the conduction edge, if the proton freely becomes the cell's lowest hydride or, where that was searched, its lowest hydroxyl beside two trapped electrons, which are assumed not to move. It counts H's own three modes in each. A hydride can in fact hop, which may raise it by several decades where the (+1/−1) level is in the gap, while a lower form at −1 would lower it. For H⁺ in crystalline In₂O₃, HSE06's diffusivity at 450 °C was 6 times the measured one, within our bar of 30 times, but its activation energy was 44% (0.21 eV) too high, which misses our bar of 25%. In amorphous InGaZnO₄, HSE06's diffusivity (a geometric mean of eight cells) was off from four measured ones by a factor of 12 (from the logarithms' root mean square), within the bar of 30, being about 12 times too low at 100 °C and 19 times too high at 400. Its activation energy was 54% (0.44 eV) over the slope through those four, which misses the bar of 25%, and the other methods' were 46 to 68% over. The search was widened after the first comparison, in which HSE06 had a factor of 14 and 61%. The four are from one study, by way of a later paper's figure, of films rich in H whose ratio we took to be 1:1:1, and don't lie on one line: deuterium's slope up to 200 °C is 0.89 eV, and H's from 300 °C is 1.29. In crystalline ZnO, where we set no bar as measured slopes disagree, HSE06's diffusivity at 300 °C was about 85 times two measured ones, which traps may lower. Models of films' anneals and transistors' drift that were built on like calculations have missed their tests against measurements."], "members": [{"member": "cooled at 3 K/ps", "note": "8 cells have it, and the standard error is about 0.04.", "r²SCAN": 1.21, "HSE06": 1.25, "DD-PBE0": 1.26, "HISS": 1.36, "HSE06, relaxed": 1.25}, {"member": "cooled at 10 K/ps", "note": "8 cells have it, and the standard error is about 0.07.", "r²SCAN": 1.28, "HSE06": 1.35, "DD-PBE0": 1.37, "HISS": 1.45, "HSE06, relaxed": 1.35}, {"member": "cooled at 270 K/ps", "note": "8 cells have it, and the standard error is about 0.08.", "r²SCAN": 1.33, "HSE06": 1.34, "DD-PBE0": 1.36, "HISS": 1.43, "HSE06, relaxed": 1.35}], "agreement": {"margin": 0.11, "all methods": {"on_each_member's_sign": {"agree": 3, "disagree": 0}, "on_each_pair's_order": {"agree": 0, "disagree": 0, "too_close_to_tell": 3}}, "HSE06 against r²SCAN": {"on_each_member's_sign": {"agree": 3, "disagree": 0}, "on_each_pair's_order": {"agree": 0, "disagree": 0, "too_close_to_tell": 3}, "mean_difference": 0.04, "mean_absolute_difference_as_percent_of_the_mean_size": 3.1, "mean_absolute_difference_in_changes_between_members_as_percent_of_their_mean_size": null}, "DD-PBE0 against r²SCAN": {"on_each_member's_sign": {"agree": 3, "disagree": 0}, "on_each_pair's_order": {"agree": 0, "disagree": 0, "too_close_to_tell": 3}, "mean_difference": 0.0567, "mean_absolute_difference_as_percent_of_the_mean_size": 4.5, "mean_absolute_difference_in_changes_between_members_as_percent_of_their_mean_size": null}, "HISS against r²SCAN": {"on_each_member's_sign": {"agree": 3, "disagree": 0}, "on_each_pair's_order": {"agree": 0, "disagree": 0, "too_close_to_tell": 3}, "mean_difference": 0.14, "mean_absolute_difference_as_percent_of_the_mean_size": 11.0, "mean_absolute_difference_in_changes_between_members_as_percent_of_their_mean_size": null}, "HSE06, relaxed against r²SCAN": {"on_each_member's_sign": {"agree": 3, "disagree": 0}, "on_each_pair's_order": {"agree": 0, "disagree": 0, "too_close_to_tell": 3}, "mean_difference": 0.0433, "mean_absolute_difference_as_percent_of_the_mean_size": 3.4, "mean_absolute_difference_in_changes_between_members_as_percent_of_their_mean_size": null}}}, {"quantity": "the mean over cells of the formation energy at charge +1 at the top of the lowest way of hops across a cell, with the Fermi level at the conduction edge, in eV", "methods_and_checks": ["Plane-wave PAW DFT, in periodic amorphous cells of about 72 metal atoms that a learned potential quenched and r²SCAN relaxed. r²SCAN found the structures, and the hybrids are single points there. DD-PBE0 has 1/ε∞ of exact exchange, and HISS is a double range-separated hybrid. \"HSE06, relaxed\" is no single point, but has each structure converged again in HSE06. The hybrids ran only at each cell's weightiest sites and saddles, of which there are mostly 10 to 25. The film wasn't annealed about the proton. At −1, H may be H⁻ on metal, or a hydroxyl beside two electrons that metals trap, which in In–Ga–Zn oxides is usually the lower. The methods share their cells, so they can agree on a difference that is only the cells' scatter, and the margin is only about one standard error of a difference. A formation energy has the Fermi level at the same method's conduction edge, with the atoms at rest, counts O from ½O₂ and H from ½H₂, and has Kumagai and Oba's correction for a charge's images, as the mean over the cell's converged structures at that charge. The level is the Fermi level at which the lowest forms that were found at the two charges tie, wherever they lie in the cell. It's counted from that edge, so one in the gap is negative. For H⁺ in crystalline In₂O₃, HSE06's diffusivity at 450 °C was 6 times the measured one, within our bar of 30 times, but its activation energy was 44% (0.21 eV) too high, which misses our bar of 25%. In amorphous InGaZnO₄, HSE06's diffusivity (a geometric mean of eight cells) was off from four measured ones by a factor of 12 (from the logarithms' root mean square), within the bar of 30, being about 12 times too low at 100 °C and 19 times too high at 400. Its activation energy was 54% (0.44 eV) over the slope through those four, which misses the bar of 25%, and the other methods' were 46 to 68% over. The search was widened after the first comparison, in which HSE06 had a factor of 14 and 61%. The four are from one study, by way of a later paper's figure, of films rich in H whose ratio we took to be 1:1:1, and don't lie on one line: deuterium's slope up to 200 °C is 0.89 eV, and H's from 300 °C is 1.29. In crystalline ZnO, where we set no bar as measured slopes disagree, HSE06's diffusivity at 300 °C was about 85 times two measured ones, which traps may lower. Models of films' anneals and transistors' drift that were built on like calculations have missed their tests against measurements."], "members": [{"member": "cooled at 3 K/ps", "note": "8 cells have it, and the standard error is about 0.03.", "r²SCAN": 0.09, "HSE06": 0.3, "DD-PBE0": 0.7, "HISS": 0.7, "HSE06, relaxed": 0.33}, {"member": "cooled at 10 K/ps", "note": "8 cells have it, and the standard error is about 0.03.", "r²SCAN": 0.05, "HSE06": 0.28, "DD-PBE0": 0.69, "HISS": 0.67, "HSE06, relaxed": 0.31}, {"member": "cooled at 270 K/ps", "note": "8 cells have it, and the standard error is about 0.06.", "r²SCAN": 0.04, "HSE06": 0.22, "DD-PBE0": 0.62, "HISS": 0.55, "HSE06, relaxed": 0.25}], "agreement": {"margin": 0.08, "all methods": {"on_each_member's_sign": {"agree": 1, "disagree": 0, "too_close_to_tell": 2}, "on_each_pair's_order": {"agree": 0, "disagree": 0, "too_close_to_tell": 3}}, "HSE06 against r²SCAN": {"on_each_member's_sign": {"agree": 1, "disagree": 0, "too_close_to_tell": 2}, "on_each_pair's_order": {"agree": 0, "disagree": 0, "too_close_to_tell": 3}, "mean_difference": 0.207, "mean_absolute_difference_as_percent_of_the_mean_size": null, "mean_absolute_difference_in_changes_between_members_as_percent_of_their_mean_size": null}, "DD-PBE0 against r²SCAN": {"on_each_member's_sign": {"agree": 1, "disagree": 0, "too_close_to_tell": 2}, "on_each_pair's_order": {"agree": 0, "disagree": 0, "too_close_to_tell": 3}, "mean_difference": 0.61, "mean_absolute_difference_as_percent_of_the_mean_size": null, "mean_absolute_difference_in_changes_between_members_as_percent_of_their_mean_size": null}, "HISS against r²SCAN": {"on_each_member's_sign": {"agree": 1, "disagree": 0, "too_close_to_tell": 2}, "on_each_pair's_order": {"agree": 0, "disagree": 0, "too_close_to_tell": 3}, "mean_difference": 0.58, "mean_absolute_difference_as_percent_of_the_mean_size": null, "mean_absolute_difference_in_changes_between_members_as_percent_of_their_mean_size": null}, "HSE06, relaxed against r²SCAN": {"on_each_member's_sign": {"agree": 1, "disagree": 0, "too_close_to_tell": 2}, "on_each_pair's_order": {"agree": 0, "disagree": 0, "too_close_to_tell": 3}, "mean_difference": 0.237, "mean_absolute_difference_as_percent_of_the_mean_size": null, "mean_absolute_difference_in_changes_between_members_as_percent_of_their_mean_size": null}}}, {"quantity": "the mean over cells of log10 of D, in cm²/s, at 300 °C", "methods_and_checks": ["Plane-wave PAW DFT, in periodic amorphous cells of about 72 metal atoms that a learned potential quenched and r²SCAN relaxed. r²SCAN found the structures, and the hybrids are single points there. DD-PBE0 has 1/ε∞ of exact exchange, and HISS is a double range-separated hybrid. \"HSE06, relaxed\" is no single point, but has each structure converged again in HSE06. The hybrids ran only at each cell's weightiest sites and saddles, of which there are mostly 10 to 25. The film wasn't annealed about the proton. At −1, H may be H⁻ on metal, or a hydroxyl beside two electrons that metals trap, which in In–Ga–Zn oxides is usually the lower. The methods share their cells, so they can agree on a difference that is only the cells' scatter, and the margin is only about one standard error of a difference. D is the diffusivity of one defect of charge +1 on a cell's network of hops, and the barrier is that of the lowest way across it. D at the edge is for the Fermi level at the conduction edge, if the proton freely becomes the cell's lowest hydride or, where that was searched, its lowest hydroxyl beside two trapped electrons, which are assumed not to move. It counts H's own three modes in each. A hydride can in fact hop, which may raise it by several decades where the (+1/−1) level is in the gap, while a lower form at −1 would lower it. For H⁺ in crystalline In₂O₃, HSE06's diffusivity at 450 °C was 6 times the measured one, within our bar of 30 times, but its activation energy was 44% (0.21 eV) too high, which misses our bar of 25%. In amorphous InGaZnO₄, HSE06's diffusivity (a geometric mean of eight cells) was off from four measured ones by a factor of 12 (from the logarithms' root mean square), within the bar of 30, being about 12 times too low at 100 °C and 19 times too high at 400. Its activation energy was 54% (0.44 eV) over the slope through those four, which misses the bar of 25%, and the other methods' were 46 to 68% over. The search was widened after the first comparison, in which HSE06 had a factor of 14 and 61%. The four are from one study, by way of a later paper's figure, of films rich in H whose ratio we took to be 1:1:1, and don't lie on one line: deuterium's slope up to 200 °C is 0.89 eV, and H's from 300 °C is 1.29. In crystalline ZnO, where we set no bar as measured slopes disagree, HSE06's diffusivity at 300 °C was about 85 times two measured ones, which traps may lower. Models of films' anneals and transistors' drift that were built on like calculations have missed their tests against measurements."], "members": [{"member": "cooled at 3 K/ps", "note": "8 cells have it, and the standard error is about 0.4.", "r²SCAN": -11.6, "HSE06": -11.8, "DD-PBE0": -11.9, "HISS": -12.5, "HSE06, relaxed": -11.8}, {"member": "cooled at 10 K/ps", "note": "8 cells have it, and the standard error is about 0.5.", "r²SCAN": -12.0, "HSE06": -12.5, "DD-PBE0": -12.6, "HISS": -13.4, "HSE06, relaxed": -12.4}, {"member": "cooled at 270 K/ps", "note": "8 cells have it, and the standard error is about 0.6.", "r²SCAN": -12.5, "HSE06": -12.7, "DD-PBE0": -12.8, "HISS": -13.2, "HSE06, relaxed": -12.7}], "agreement": {"margin": 0.9, "all methods": {"on_each_member's_sign": {"agree": 3, "disagree": 0}, "on_each_pair's_order": {"agree": 0, "disagree": 0, "too_close_to_tell": 3}}, "HSE06 against r²SCAN": {"on_each_member's_sign": {"agree": 3, "disagree": 0}, "on_each_pair's_order": {"agree": 0, "disagree": 0, "too_close_to_tell": 3}, "mean_difference": -0.3, "mean_absolute_difference_as_percent_of_the_mean_size": 2.5, "mean_absolute_difference_in_changes_between_members_as_percent_of_their_mean_size": null}, "DD-PBE0 against r²SCAN": {"on_each_member's_sign": {"agree": 3, "disagree": 0}, "on_each_pair's_order": {"agree": 0, "disagree": 0, "too_close_to_tell": 3}, "mean_difference": -0.4, "mean_absolute_difference_as_percent_of_the_mean_size": 3.3, "mean_absolute_difference_in_changes_between_members_as_percent_of_their_mean_size": null}, "HISS against r²SCAN": {"on_each_member's_sign": {"agree": 3, "disagree": 0}, "on_each_pair's_order": {"agree": 0, "disagree": 0, "too_close_to_tell": 3}, "mean_difference": -1.0, "mean_absolute_difference_as_percent_of_the_mean_size": 8.3, "mean_absolute_difference_in_changes_between_members_as_percent_of_their_mean_size": null}, "HSE06, relaxed against r²SCAN": {"on_each_member's_sign": {"agree": 3, "disagree": 0}, "on_each_pair's_order": {"agree": 0, "disagree": 0, "too_close_to_tell": 3}, "mean_difference": -0.267, "mean_absolute_difference_as_percent_of_the_mean_size": 2.2, "mean_absolute_difference_in_changes_between_members_as_percent_of_their_mean_size": null}}}, {"quantity": "the mean over cells of log10 of D at the edge, in cm²/s, at 300 °C", "methods_and_checks": ["Plane-wave PAW DFT, in periodic amorphous cells of about 72 metal atoms that a learned potential quenched and r²SCAN relaxed. r²SCAN found the structures, and the hybrids are single points there. DD-PBE0 has 1/ε∞ of exact exchange, and HISS is a double range-separated hybrid. \"HSE06, relaxed\" is no single point, but has each structure converged again in HSE06. The hybrids ran only at each cell's weightiest sites and saddles, of which there are mostly 10 to 25. The film wasn't annealed about the proton. At −1, H may be H⁻ on metal, or a hydroxyl beside two electrons that metals trap, which in In–Ga–Zn oxides is usually the lower. The methods share their cells, so they can agree on a difference that is only the cells' scatter, and the margin is only about one standard error of a difference. D is the diffusivity of one defect of charge +1 on a cell's network of hops, and the barrier is that of the lowest way across it. D at the edge is for the Fermi level at the conduction edge, if the proton freely becomes the cell's lowest hydride or, where that was searched, its lowest hydroxyl beside two trapped electrons, which are assumed not to move. It counts H's own three modes in each. A hydride can in fact hop, which may raise it by several decades where the (+1/−1) level is in the gap, while a lower form at −1 would lower it. For H⁺ in crystalline In₂O₃, HSE06's diffusivity at 450 °C was 6 times the measured one, within our bar of 30 times, but its activation energy was 44% (0.21 eV) too high, which misses our bar of 25%. In amorphous InGaZnO₄, HSE06's diffusivity (a geometric mean of eight cells) was off from four measured ones by a factor of 12 (from the logarithms' root mean square), within the bar of 30, being about 12 times too low at 100 °C and 19 times too high at 400. Its activation energy was 54% (0.44 eV) over the slope through those four, which misses the bar of 25%, and the other methods' were 46 to 68% over. The search was widened after the first comparison, in which HSE06 had a factor of 14 and 61%. The four are from one study, by way of a later paper's figure, of films rich in H whose ratio we took to be 1:1:1, and don't lie on one line: deuterium's slope up to 200 °C is 0.89 eV, and H's from 300 °C is 1.29. In crystalline ZnO, where we set no bar as measured slopes disagree, HSE06's diffusivity at 300 °C was about 85 times two measured ones, which traps may lower. Models of films' anneals and transistors' drift that were built on like calculations have missed their tests against measurements."], "members": [{"member": "cooled at 3 K/ps", "note": "8 cells have it, and the standard error is about 0.4.", "r²SCAN": -11.6, "HSE06": -11.8, "DD-PBE0": -11.9, "HISS": -12.5, "HSE06, relaxed": -11.8}, {"member": "cooled at 10 K/ps", "note": "8 cells have it, and the standard error is about 0.5.", "r²SCAN": -12.0, "HSE06": -12.5, "DD-PBE0": -13.0, "HISS": -13.7, "HSE06, relaxed": -12.4}, {"member": "cooled at 270 K/ps", "note": "8 cells have it, and the standard error is about 0.6.", "r²SCAN": -12.5, "HSE06": -12.7, "DD-PBE0": -13.9, "HISS": -14.1, "HSE06, relaxed": -12.7}], "agreement": {"margin": 0.86, "all methods": {"on_each_member's_sign": {"agree": 3, "disagree": 0}, "on_each_pair's_order": {"agree": 1, "disagree": 0, "too_close_to_tell": 2}}, "HSE06 against r²SCAN": {"on_each_member's_sign": {"agree": 3, "disagree": 0}, "on_each_pair's_order": {"agree": 1, "disagree": 0, "too_close_to_tell": 2}, "mean_difference": -0.3, "mean_absolute_difference_as_percent_of_the_mean_size": 2.5, "mean_absolute_difference_in_changes_between_members_as_percent_of_their_mean_size": null}, "DD-PBE0 against r²SCAN": {"on_each_member's_sign": {"agree": 3, "disagree": 0}, "on_each_pair's_order": {"agree": 1, "disagree": 0, "too_close_to_tell": 2}, "mean_difference": -0.9, "mean_absolute_difference_as_percent_of_the_mean_size": 7.5, "mean_absolute_difference_in_changes_between_members_as_percent_of_their_mean_size": null}, "HISS against r²SCAN": {"on_each_member's_sign": {"agree": 3, "disagree": 0}, "on_each_pair's_order": {"agree": 1, "disagree": 0, "too_close_to_tell": 2}, "mean_difference": -1.4, "mean_absolute_difference_as_percent_of_the_mean_size": 11.6, "mean_absolute_difference_in_changes_between_members_as_percent_of_their_mean_size": null}, "HSE06, relaxed against r²SCAN": {"on_each_member's_sign": {"agree": 3, "disagree": 0}, "on_each_pair's_order": {"agree": 1, "disagree": 0, "too_close_to_tell": 2}, "mean_difference": -0.267, "mean_absolute_difference_as_percent_of_the_mean_size": 2.2, "mean_absolute_difference_in_changes_between_members_as_percent_of_their_mean_size": null}}}]}